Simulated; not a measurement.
{"formula": "Sc2PBr2", "space_group": "P-3m1", "property": "relaxed structure and formation energy", "method": {"name": "r²SCAN+rVV10", "program": "dft", "known_error": "On layered crystals in our tests, it missed measured formation enthalpies by 0.08 eV per atom and volumes by 1.9% on average. Its competing phases and elements may have used any of our builds. Put on one zero, their energies agreed within 0.13 meV per atom in nine of ten, but about one magnetic run in fifty ended in another state."}, "notes": ["The hull is built from a list of measured and predicted phases of these elements, in the same method. Most of those were relaxed by a learned potential and then loosely by DFT, which in a few left the potential's cell as it was.", "In our tests the cohesive energies of 22 transition metals missed by 0.4 eV per atom on average, and a compound carries its elements' errors in proportion.", "The states at the Fermi level are averaged over about 0.1 eV."], "structure": {"cell": {"a": 3.756, "c": 9.51}, "sites": [["Sc", "2d", "1/3", "2/3", 0.1495], ["P", "1a", 0, 0, 0], ["Br", "2d", "1/3", "2/3", 0.6695]], "relaxed_in": "r²SCAN+rVV10", "before_relaxation": {"source": "a calculated one, made by putting other elements into a structure from the Materials Project or the Crystallography Open Database and relaxing it with the learned potential PET-OMat", "space_group": "P-3m1", "cell": {"a": 3.781, "c": 10.339}, "sites": [["Sc", "2d", "1/3", "2/3", 0.1372], ["P", "1a", 0, 0, 0], ["Br", "2d", "1/3", "2/3", 0.6946]]}}, "values": {"formation_energy_eV_per_atom": -1.879, "energy_above_hull_meV_per_atom": 0, "cohesive_energy_eV_per_atom": 4.87, "band_gap_eV": 0.0, "states_at_fermi_level_per_eV_per_atom": 0.29, "unenhanced_sommerfeld_coefficient_mJ_per_K2_per_mol_of_atoms": 0.68, "density_g_per_cm3": 4.01, "volume_Å3_per_atom": 23.24, "magnetic_order": "none", "dimensions_of_bonding": 2, "is_polar": false, "nearest_neighbours_Å": {"Sc–P": 2.59, "Sc–Br": 2.77}, "neighbours": {"Sc": "3 P at 2.59 Å and 3 Br at 2.77 Å [ScP₃Br₃ octahedron, angles 85 to 93°]", "P": "6 Sc at 2.59 Å", "Br": "3 Sc at 2.77 Å"}, "shortest_distances_of_other_pairs_Å": {"Sc–Sc": 3.58}, "lowest_mixture_of_other_formulas": [{"formula": "Sc4PBr6", "space_group": "Pbam", "share_of_atoms": 0.733, "formation_energy_eV_per_atom": -1.846, "structure_is_by_analogy": true}, {"formula": "ScP", "space_group": "Fm-3m", "share_of_atoms": 0.267, "formation_energy_eV_per_atom": -1.709, "structure_is_from": "the Materials Project"}], "energy_above_that_mixture_meV_per_atom": -70}, "notes_on_the_results": {"notes": ["DFT reaches this structure both by itself and after a learned potential has taken the relaxation's first steps. No distortion of lower symmetry was looked for, except any that an order of spins or orbitals brings, so the crystal may be unstable against one.", "Through its 3 P and 3 Br, Sc shares edges with 9 Sc, and corners with 3 Sc (Sc–P–Sc 180°).", "The strongest bonds, judged by their lengths, form layers, and the shortest contact between those is Br–Br at 3.88 Å.", "The formation energy is relative to hcp Sc (ferromagnetic in r²SCAN+rVV10, unlike the real metal; the moments lower that metal by about 40 meV per Sc atom), black P (measured enthalpies usually start from red P or else from white P, which lies higher) and solid Br₂.", "Another structure of this formula, one from Alexandria in space group R-3m, is level with the crystal, and has nearly the same volume.", "No lower state came from starting with parallel spins. The first, coarse run had moments, which died in the relaxation."]}, "run_times": {"relaxation_and_ground_state": ["r²SCAN+rVV10 single point, 5 runs (5 atoms): from 9 s (400 k-points, light settings) to 13 s (400 k-points, spin-polarised, light settings) on 4 vCPUs (Intel Xeon), summing to 56 s.", "r²SCAN+rVV10 relaxation, 3 runs (5 atoms): from 12 s (400 k-points, spin-polarised, 6 steps) to 14 s (882 k-points, 5 steps) on 16 vCPUs (Intel Xeon), summing to 39 s.", "r²SCAN+rVV10 relaxation, 3 runs (5 atoms, 144 k-points, spin-polarised): from 15 s (2 steps) to 49 s (7 steps) on 4 vCPUs (Intel Xeon), summing to 87 s.", "r²SCAN+rVV10 single point with band energies (5 atoms, 432 k-points, bands at 202 k-points): 19 s on 4 vCPUs (Intel Xeon).", "Together these used 21 vCPU-minutes."]}}